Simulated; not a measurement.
{"defect": "a vacancy of O", "passivant": "2 H", "place": "0.3 Å into the orthorhombic HfO₂ from interface 1, orthorhombic HfO₂(100) under amorphous SiO₂", "stack": "orthorhombic HfO₂(100) on amorphous SiO₂", "series": ["the passivants of one O vacancy (at O233, a vacancy of O) in a stack of orthorhombic HfO₂(100) on amorphous SiO₂, by the passivant", "2 H, at the vacancy that O233 leaves in a stack of orthorhombic HfO₂(100) on amorphous SiO₂, and in stacks of the same bonding, by the share of Zr among Hf and Zr"], "model": "The clean cell has 261 atoms and is 11.3 × 11.3 Å in the plane. It repeats 13 Å of orthorhombic HfO₂ and 13 Å of amorphous SiO₂, with no vacuum. The periodic stack has 13 Å of orthorhombic HfO₂(100), at its own lattice, and 13 Å of amorphous SiO₂, with two abrupt interfaces and no hydrogen. The crystal's longest axis is normal to the interfaces, so it is polarised along them, and not across them. The glass was melted and quenched between the crystal's faces, with springs to keep the crystal whole, on the learned potential NEP89, and then annealed on the learned potential PET-MAD, while a restraint kept the layers from polarising along the normal. This one was chosen from 8 that r²SCAN relaxed, by their energies, gaps, built-in fields and odd coordinations. r²SCAN aged it by keeping whichever of 210 local disturbances lowered it, and relaxed its atoms and its period. It is one model of many possible local structures.", "method": "Plane-wave PAW DFT in our DFT code, with waves that fade out about a cutoff of 510 eV and end at 561, the one k-point (¼, ¼, ¼) and 0.01 eV of Gaussian smearing. The meta-GGA r²SCAN and the screened hybrid HSE06 each relaxed all the atoms, at a fixed lattice. The learned potential PET-MAD, which knows no charge, relaxed 42 starts of the bare defect and 145 with the passivant, and proposed their forms. Rough neutral single points, and then the relaxed states' orbitals, suggested which charges could be stable with the Fermi level between about -0.6 and 6.9 eV on HSE06's scale below. No charge past ±4 was tried, nor past ±2 in a cell that differs from the clean one only by an O atom or an added H. r²SCAN relaxed the likeliest forms, and any that were built by rule, with the charge +2, +1, 0, −1 or −2 when bare and +4, +3, +2, +1 or 0 with the passivant. In each charge that the bare defect or the passivated one held, it also relaxed any new form among the lowest two that another learned potential found from those forms and 32 or more distortions. For the bare and the passivated defect that search had two rounds, whose starts and forms are counted together, repeats included. The second had more and other distortions, and handed up to twice as many forms to r²SCAN. Since the first binding energies suggested that the two cells had settled differently, each was then also started from the other's stable states, with the passivant taken out or put in as ions. HSE06 relaxed the lowest of them, and further starts. Each charge's lowest state was then solved again with a free spin and a search for lower electronic states. A charge counts only if it stays at the defect, and its periodic images are removed by this study's own solution of Komsa and Pasquarello's model for layered dielectrics. The single points are only of the charges that HSE06 holds. So small a cell can't show a shallow level. A layer's band edges are calculated apart, in the same functional on a k-mesh, and lined up by the potential at its inner atoms. They are the bulk material's, and lack a thin layer's confinement, though a monolayer's are those of the lone sheet. A crystal's have r²SCAN's shift from spin–orbit coupling, which nothing else has, and a glass's lie in the tails of its bands. No energy has vibrations or temperature.", "known_errors": "Against 10 measured activation energies of H₂'s reaction with dangling bonds and of the H's loss, with zero-point terms, HSE06 was 0.35 eV off on average (16% of their size). That missed our marks, but beat predicting no change between like cases. The others' mean misses were: HISS 0.36 eV (17%), r²SCAN 0.39 eV (18%). At the Si and Ge of a channel, its barriers counted from H₂ in the gas were on average 0.33 eV too low (21%), and its energies to free an H atom 0.48 eV too high (18%). Some of the measured barriers count from H₂ dissolved in the oxide, which could move that first error by 0.1 eV (6%) either way. Those are all in Si, SiGe, SiC or SiO₂, and no other material's, passivant's or step's energy was checked. r²SCAN's anharmonic X–H stretches were on average 2.6% from 12 measured ones, some of them on free surfaces. That failed our check, as it did no better between like cases than predicting no change. Against 10 measured levels of dangling bonds at Si and SiC under SiO₂, HSE06 was 0.58 eV off on average (28% of the gap). That failed our check, as it did no better between like cases than predicting no change. On Si its +1/0 levels were on average 0.31 eV too low (28%), and its 0/−1 levels 0.13 eV too high (12%). On SiC those of a C adatom over a second-layer C, which may not be the measured centre, were 2.01 eV too high (62%). Against 46 measured levels of main-group defects in bulk crystals, placed in the middle of such stacks' channels, HSE06 gave a value for 43, and was 0.13 eV off on average (7% of the gap). That missed our marks, but beat predicting no change between like cases. Against 24 measured levels of transition metals placed likewise, HSE06 was 0.18 eV off on average (13% of the gap). That passed our check. Against 9 measured levels in insulators, which are less surely assigned, HSE06 gave a value for 7, and was 0.54 eV off on average (8% of the insulator's calculated gap), mostly too low. That missed our marks, but beat predicting no change between like cases. Against 36 measured valence offsets at insulators, HSE06 was 0.73 eV off on average (36% of their size), mostly too low. That missed our marks, but beat predicting no change between like cases. HSE06's isotropic hyperfine couplings were a median of 22% from 9 measured ones. That missed our marks, but beat predicting no change between like cases. This stack's HSE06 barrier for holes from orthorhombic HfO₂ into amorphous SiO₂, as a mean over its interfaces, is 0.52 eV (52%) under the median of 2 laboratories' measurements. A 4×4 k-mesh moved r²SCAN's formation energies of seven defects by up to 0.03 eV (about 1%) in a stack on Si that is 12 Å wide, and a Si vacancy's by 0.18 eV (about 5%) in one of 11 Å. The search for forms had one round unless the method says two, and it can miss a lower one, above all in a glass. After one round, a harder search put some charge over 0.1 eV lower in r²SCAN in 18 of 70 random defects, by 0.55 eV on average (19% of those formation energies) and up to 1.3. After two, a third round did so in 8 of 50 others, by 0.47 eV on average (23% of those formation energies) and up to 1.0. A state with fewer than two unpaired electrons had our DFT code's light search for lower electronic states, and its standard one lowered none of 180 such states. In 139 defects, VASP's r²SCAN levels on the same structures differed by 0.02 eV on average (0.8% of the first layer's HSE06 gap). In 73 cases drawn at random, a wider search from another seed found a passivated form over 0.1 eV lower in r²SCAN for 21, by up to 3.44 eV (74% of its binding energy). In 69 cases, VASP's r²SCAN binding energy on the same structures differed by 0.03 eV on average (0.5%).", "notes": ["In HSE06's charge +4 the passivant has left the vacancy's neighbours, and bonds only to O225 and O135. That charge's energies and levels are those of the open vacancy with the passivant beside it.", "In HSE06's charge +3 the passivant has left the vacancy's neighbours, and bonds only to O225 and O135. That charge's energies and levels are those of the open vacancy with the passivant beside it.", "This site's other passivants may count from the higher form, so their energies needn't compare with these.", "The lone interstitial: In HSE06's charge +1 it brings the new bond O149–H262. In HSE06's charge −1 it brings the new bond Si184–H262.", "Bare: In HSE06 these atoms have left their sites in the clean stack, by up to 1.6 Å: in charge +1, Si169. The energies and levels of such a charge include that rearrangement.", "Bare: In HSE06's charge +2 the stack has rebonded well beyond the defect, and an atom over 5 Å away has moved by over 1 Å. Its energy and levels include that rearrangement.", "With the passivant: In charge +3 the atoms ended in different forms in HSE06 and r²SCAN, so part of their difference is one of structure.", "With the passivant: In HSE06's charge +4 and +3 the stack has rebonded well beyond the defect, and an atom over 5 Å away has moved by over 1 Å. Its energy and levels include that rearrangement.", "With the passivant: The defect may have further levels in its own layer's wider gap, since a charge whose orbital lies in the bands of orthorhombic HfO₂ can't be kept on it here.", "With the passivant: In charge +4 it lies 1.2 Å into the amorphous SiO₂ from interface 1, orthorhombic HfO₂(100) under amorphous SiO₂.", "With the passivant: In charge +3 it lies 1.2 Å into the amorphous SiO₂ from interface 1, orthorhombic HfO₂(100) under amorphous SiO₂.", "The interstitial H that some binding energies count from isn't at the named place in every charge. In HSE06 its charge −1 lies 4.8 Å into the amorphous SiO₂."], "conventions": "Edges, levels and orbitals count from each functional's own valence edge of orthorhombic HfO₂, where that layer comes nearest to the bare defect, though a lone interstitial inside that layer counts from the edge at its own place. A built-in field makes that edge vary with depth, which moves any energy that changes the charge. A binding energy is what it takes to remove the passivant, and a reaction energy is negative where passivation gives energy off. An energy at an edge or at mid-gap has the Fermi level there in orthorhombic HfO₂, and each defect in its lowest held charge. Atoms keep their numbers in the clean stack, added ones follow those, and z runs across the layers. Each near atom is at its periodic image nearest the defect, so a bond may cross the cell's edge. An IAO charge is an atom's charge in our DFT code's intrinsic atomic orbitals.", "band_edges_eV": {"HSE06": {"orthorhombic HfO₂": {"valence": 0.0, "conduction": 6.03}, "amorphous SiO₂": {"valence": -0.56, "conduction": 6.91}}, "HISS": {"orthorhombic HfO₂": {"valence": 0.0, "conduction": 6.91}, "amorphous SiO₂": {"valence": -0.6, "conduction": 7.94}}, "TASK": {"orthorhombic HfO₂": {"valence": 0.0, "conduction": 5.81}, "amorphous SiO₂": {"valence": -0.56, "conduction": 7.94}}, "r²SCAN": {"orthorhombic HfO₂": {"valence": 0.0, "conduction": 4.89}, "amorphous SiO₂": {"valence": -0.49, "conduction": 5.87}}, "G₀W₀ from HSE06, in the bulk crystal, on HSE06's scale, with no like correction to the defect's levels": {"known_error": "G₀W₀'s edges aren't shown to be better than the hybrids'. It has no vertex terms or vibrations, its gap of Si is 1.41 eV, or 26% over the 1.12 measured at room temperature, and a start from r²SCAN made seven crystals' gaps 6 to 15% narrower.", "orthorhombic HfO₂": {"valence": -0.82, "conduction": 6.08}}}, "binding_energy_eV": {"against 2 free H atoms": {"with both in charge +2": {"HSE06": 4.93, "HISS": 5.06, "r²SCAN": 5.02}, "with both in charge +1": {"HSE06": 4.84, "HISS": 4.91, "r²SCAN": 4.96}, "with both in charge 0": {"HSE06": 4.87, "HISS": 5.11, "r²SCAN": 5.1}, "at the valence edge": {"HSE06": 10.89, "HISS": 12.15, "r²SCAN": 9.34}, "at mid-gap": {"HSE06": 4.93, "HISS": 5.24, "r²SCAN": 5.02}, "at the conduction edge": {"HSE06": 2.98, "HISS": 2.9, "r²SCAN": 3.86}}, "against 2 separate atoms of interstitial H, as found at one place 6.4 Å into the amorphous SiO₂": {"at the conduction edge, where HSE06 gives that the charge −1": {"r²SCAN": -0.32}}}, "reaction_energy_at_mid-gap_eV": {"exchanging atoms with H₂ molecules": {"HSE06": -0.4, "HISS": -0.72}}, "effect on the gap of orthorhombic HfO₂": {"bare, it has a deep level in the gap; with the passivant, it has a deep level in the gap, but in charge +4 the passivant has left the vacancy": ["HSE06", "HISS", "TASK", "r²SCAN"]}, "lowest_held_charges_as_the_Fermi_level_rises_through_that_gap": {"bare": {"HSE06": ["+2", "0", "−1", "−2"], "HISS": ["+2", "0", "−1", "−2"], "TASK": ["+2", "0", "−2"], "r²SCAN": ["+2", "0", "−1", "−2"]}, "passivated": {"HSE06": ["+4", "+2", "0"], "HISS": ["+4", "+2", "0"], "TASK": ["+4", "+2", "0"], "r²SCAN": ["+4", "+2", "0"]}}, "charge_transition_levels_eV": {"bare": {"+2/+1, which are never the lowest together in HSE06": {"HSE06": 4.78, "HISS": 5.38, "TASK": 4.94, "r²SCAN": 3.85}, "+2/0": {"HSE06": 3.82, "HISS": 4.48, "TASK": 3.66, "r²SCAN": 3.01}, "+1/0, which are never the lowest together in HSE06": {"HSE06": 2.86, "HISS": 3.57, "TASK": 2.38, "r²SCAN": 2.17}, "0/−1": {"HSE06": 5.04, "HISS": 5.74, "TASK": 4.66, "r²SCAN": 4.18}, "−1/−2": {"HSE06": 5.13, "HISS": 5.87, "TASK": 4.61, "r²SCAN": 4.34}}, "passivated": {"+4/+3, which are never the lowest together in HSE06": {"HSE06": 4.28, "HISS": 4.87, "TASK": 3.96, "r²SCAN": 4.34}, "+4/+2": {"HSE06": 2.98, "HISS": 3.54, "TASK": 2.38, "r²SCAN": 2.16}, "+3/+2, which are never the lowest together in HSE06": {"HSE06": 1.69, "HISS": 2.22, "TASK": 0.79, "r²SCAN": -0.02}, "+2/+1, which are never the lowest together in HSE06": {"HSE06": 4.87, "HISS": 5.54, "TASK": 4.98, "r²SCAN": 3.91}, "+2/0": {"HSE06": 3.85, "HISS": 4.46, "TASK": 3.57, "r²SCAN": 2.97}, "+1/0, which are never the lowest together in HSE06": {"HSE06": 2.83, "HISS": 3.37, "TASK": 2.16, "r²SCAN": 2.03}}}, "agreement_of_the_functionals": {"spread_of_the_binding_energy_at_mid-gap": "0.31 eV, or 6% of HSE06's binding energy", "all_give_the_reaction_with_the_elements_one_sign": true}, "bare_at_mid-gap_in_HSE06": [{"charge": "+2", "net_spin_moment_mu_B": 0, "atoms": [{"atom": "Si169", "bonds_angstrom": {"O254": 1.57, "O135": 1.589, "O214": 1.621, "O242": 1.748}, "bond_angles_degrees": [96.0, 98.6, 98.6, 105.6, 110.9, 139.7], "iao_charge": 1.73, "iao_charge_in_the_clean_stack": 1.78}, {"atom": "Hf46", "bonds_angstrom": {"O243": 1.91, "O121": 1.992, "O117": 2.027, "O225": 2.03, "O98": 2.263, "O103": 2.598}, "iao_charge": 1.55, "iao_charge_in_the_clean_stack": 1.56}, {"atom": "Hf44", "bonds_angstrom": {"O97": 1.975, "O250": 2.056, "O103": 2.082, "O126": 2.089, "O119": 2.201, "O242": 2.335}, "iao_charge": 1.61, "iao_charge_in_the_clean_stack": 1.58}, {"atom": "Hf34", "bonds_angstrom": {"O100": 1.993, "O73": 2.058, "O55": 2.06, "O84": 2.069, "O105": 2.128, "O70": 2.211}, "iao_charge": 1.54, "iao_charge_in_the_clean_stack": 1.55}, {"atom": "O115", "bonds_angstrom": {"Hf43": 2.023, "Hf49": 2.137, "Hf38": 2.304}, "bond_angles_degrees": [99.5, 125.3, 128.9], "iao_charge": -0.81, "iao_charge_in_the_clean_stack": -0.8}, {"atom": "Hf43", "bonds_angstrom": {"O147": 1.998, "O115": 2.023, "O94": 2.025, "O128": 2.095, "O196": 2.116, "O105": 2.126}, "iao_charge": 1.52, "iao_charge_in_the_clean_stack": 1.52}, {"atom": "O205", "bonds_angstrom": {"Si187": 1.602, "Si159": 1.639}, "bond_angles_degrees": [140.4], "iao_charge": -0.9, "iao_charge_in_the_clean_stack": -0.86}, {"atom": "Hf45", "bonds_angstrom": {"O137": 1.912, "O100": 2.075, "O127": 2.077, "O134": 2.106, "O117": 2.119, "O101": 2.19}, "iao_charge": 1.51, "iao_charge_in_the_clean_stack": 1.51}], "distances_across_the_defect_angstrom": {"Si169–Hf44": 3.54, "Hf46–Hf44": 4.02, "Si169–Hf46": 4.46}, "new_bonds_angstrom": {"Hf49–O250": 2.57, "O135–Si169": 1.59, "Si159–O205": 1.64}, "broken_bonds_angstrom": {"Hf34–O115": 2.92, "Hf43–O205": 3.22, "Hf45–O225": 2.91, "Hf49–O205": 3.69, "O135–Si159": 2.83}, "largest_move_of_a_host_atom_angstrom": {"within 5 Å": 0.99, "beyond": 1.44}, "localised_orbitals": [{"eV": 5.76, "spin": "both", "filling": 0.0, "share_on_the_near_atoms": 0.51, "largest_shares": {"Hf44": 0.2, "Hf46": 0.1, "O103": 0.05, "Hf35": 0.05}}], "included_correction_for_periodic_images_eV": 0.09}], "passivated_in_HSE06": [{"charge": "+4", "net_spin_moment_mu_B": 0, "atoms": [{"atom": "H262", "bonds_angstrom": {"O225": 0.973}, "iao_charge": 0.41}, {"atom": "H263", "bonds_angstrom": {"O135": 0.986}, "iao_charge": 0.41}, {"atom": "Si169", "bonds_angstrom": {"O135": 1.581, "O254": 1.59, "O214": 1.621, "O242": 1.71}, "bond_angles_degrees": [95.2, 101.6, 108.0, 110.4, 112.7, 124.5], "iao_charge": 1.75, "iao_charge_in_the_clean_stack": 1.78}, {"atom": "Hf46", "bonds_angstrom": {"O243": 1.907, "O121": 1.954, "O117": 2.027, "O98": 2.135, "O225": 2.242, "O103": 2.547}, "iao_charge": 1.56, "iao_charge_in_the_clean_stack": 1.56}, {"atom": "Hf44", "bonds_angstrom": {"O97": 1.953, "O250": 2.021, "O126": 2.056, "O103": 2.087, "O119": 2.176, "O242": 2.576}, "iao_charge": 1.58, "iao_charge_in_the_clean_stack": 1.58}, {"atom": "Hf34", "bonds_angstrom": {"O100": 2.001, "O55": 2.024, "O73": 2.032, "O84": 2.065, "O105": 2.157, "O70": 2.194}, "iao_charge": 1.53, "iao_charge_in_the_clean_stack": 1.55}, {"atom": "O115", "bonds_angstrom": {"Hf43": 2.007, "Hf49": 2.105, "Hf38": 2.366}, "bond_angles_degrees": [98.8, 125.5, 131.1], "iao_charge": -0.8, "iao_charge_in_the_clean_stack": -0.8}, {"atom": "Hf43", "bonds_angstrom": {"O147": 1.999, "O115": 2.007, "O94": 2.009, "O128": 2.1, "O105": 2.152, "O196": 2.213}, "iao_charge": 1.53, "iao_charge_in_the_clean_stack": 1.52}], "distances_across_the_defect_angstrom": {"Si169–Hf44": 3.67, "Hf46–Hf44": 4.07, "Si169–Hf46": 4.51}, "new_bonds_angstrom": {"O135–Si169": 1.58, "O135–H263": 0.99, "Si159–O205": 1.63, "O225–H262": 0.97}, "broken_bonds_angstrom": {"Hf34–O115": 3.05, "Hf43–O205": 3.01, "Hf45–O225": 3.21, "Hf49–O205": 3.39, "Hf50–O135": 3.23, "O135–Si159": 3.08}, "largest_move_of_a_host_atom_angstrom": {"within 5 Å": 1.31, "beyond": 1.14}, "localised_orbitals": [{"eV": 4.95, "spin": "both", "filling": 0.0, "share_on_the_near_atoms": 0.66, "largest_shares": {"Hf44": 0.24, "Hf46": 0.12, "O103": 0.08, "O254": 0.05}}], "included_correction_for_periodic_images_eV": 0.71}, {"charge": "+3", "net_spin_moment_mu_B": 1, "atoms": [{"atom": "H262", "bonds_angstrom": {"O225": 0.971}, "iao_charge": 0.41}, {"atom": "H263", "bonds_angstrom": {"O135": 0.98}, "iao_charge": 0.41}, {"atom": "Si169", "bonds_angstrom": {"O254": 1.585, "O135": 1.591, "O214": 1.621, "O242": 1.707}, "bond_angles_degrees": [96.4, 100.2, 106.3, 113.6, 115.5, 121.2], "iao_charge": 1.73, "iao_charge_in_the_clean_stack": 1.78}, {"atom": "Hf46", "bonds_angstrom": {"O243": 1.937, "O121": 1.978, "O117": 2.021, "O225": 2.202, "O103": 2.481, "O98": 2.504}, "iao_charge": 1.41, "iao_charge_in_the_clean_stack": 1.56}, {"atom": "Hf44", "bonds_angstrom": {"O126": 2.046, "O250": 2.052, "O97": 2.079, "O103": 2.116, "O119": 2.216, "O242": 2.534}, "iao_charge": 1.41, "iao_charge_in_the_clean_stack": 1.58}, {"atom": "Hf34", "bonds_angstrom": {"O100": 2.0, "O73": 2.034, "O55": 2.04, "O84": 2.062, "O105": 2.157, "O70": 2.184}, "iao_charge": 1.53, "iao_charge_in_the_clean_stack": 1.55}, {"atom": "O115", "bonds_angstrom": {"Hf43": 2.008, "Hf49": 2.125, "Hf38": 2.35}, "bond_angles_degrees": [99.0, 125.0, 131.2], "iao_charge": -0.8, "iao_charge_in_the_clean_stack": -0.8}, {"atom": "Hf43", "bonds_angstrom": {"O147": 2.003, "O94": 2.006, "O115": 2.008, "O128": 2.099, "O105": 2.15, "O196": 2.221}, "iao_charge": 1.53, "iao_charge_in_the_clean_stack": 1.52}], "distances_across_the_defect_angstrom": {"Si169–Hf44": 3.56, "Hf46–Hf44": 3.64, "Si169–Hf46": 4.22}, "new_bonds_angstrom": {"Hf49–O250": 2.55, "O135–Si169": 1.59, "O135–H263": 0.98, "Si159–O205": 1.63, "O225–H262": 0.97}, "broken_bonds_angstrom": {"Hf34–O115": 3.05, "Hf43–O205": 3.02, "Hf45–O225": 3.17, "Hf49–O205": 3.42, "Hf50–O135": 3.22, "O135–Si159": 3.07}, "largest_move_of_a_host_atom_angstrom": {"within 5 Å": 1.33, "beyond": 1.16}, "hirshfeld_spins": {"Hf46": 0.31}, "hyperfine_couplings_MHz": [{"atom": "Hf44", "isotope": "Hf-177", "isotropic": 248.9, "principal_values": [230.7, 237.1, 278.8]}, {"atom": "Hf46", "isotope": "Hf-177", "isotropic": 187.2, "principal_values": [174.0, 181.1, 206.5]}, {"atom": "O254", "isotope": "O-17", "isotropic": -39.8, "principal_values": [-45.4, -37.1, -37.1]}, {"atom": "O103", "isotope": "O-17", "isotropic": -28.1, "principal_values": [-38.2, -23.1, -22.9]}], "localised_orbitals": [{"eV": 2.97, "spin": "up", "filling": 1.0, "share_on_the_near_atoms": 0.84, "largest_shares": {"Hf44": 0.28, "Hf46": 0.23, "O103": 0.09, "H262": 0.07}}, {"eV": 5.12, "spin": "down", "filling": 0.0, "share_on_the_near_atoms": 0.7, "largest_shares": {"Hf44": 0.22, "Hf46": 0.21, "O103": 0.06, "H262": 0.05}}], "included_correction_for_periodic_images_eV": 0.5}, {"charge": "+2", "net_spin_moment_mu_B": 0, "atoms": [{"atom": "H262", "bonds_angstrom": {"Hf44": 2.001, "Hf46": 2.013}, "bond_angles_degrees": [122.1], "iao_charge": -0.33}, {"atom": "H263", "bonds_angstrom": {"O135": 0.977}, "iao_charge": 0.41}, {"atom": "Si169", "bonds_angstrom": {"O254": 1.58, "O135": 1.595, "O214": 1.62, "O242": 1.701}, "bond_angles_degrees": [96.9, 100.3, 105.5, 114.9, 115.1, 120.7], "iao_charge": 1.75, "iao_charge_in_the_clean_stack": 1.78}, {"atom": "Hf46", "bonds_angstrom": {"O243": 1.943, "O117": 2.011, "H262": 2.013, "O121": 2.03, "O225": 2.082, "O103": 2.493, "O98": 2.822}, "iao_charge": 1.53, "iao_charge_in_the_clean_stack": 1.56}, {"atom": "Hf44", "bonds_angstrom": {"H262": 2.001, "O250": 2.057, "O126": 2.063, "O97": 2.081, "O103": 2.101, "O119": 2.226, "O242": 2.519}, "iao_charge": 1.55, "iao_charge_in_the_clean_stack": 1.58}, {"atom": "Hf34", "bonds_angstrom": {"O100": 1.997, "O73": 2.051, "O55": 2.053, "O84": 2.063, "O105": 2.152, "O70": 2.224}, "iao_charge": 1.54, "iao_charge_in_the_clean_stack": 1.55}, {"atom": "O115", "bonds_angstrom": {"Hf43": 2.012, "Hf49": 2.147, "Hf38": 2.304}, "bond_angles_degrees": [100.1, 124.8, 128.8], "iao_charge": -0.8, "iao_charge_in_the_clean_stack": -0.8}, {"atom": "Hf43", "bonds_angstrom": {"O147": 2.0, "O115": 2.012, "O94": 2.013, "O128": 2.091, "O105": 2.144, "O196": 2.226}, "iao_charge": 1.53, "iao_charge_in_the_clean_stack": 1.52}], "distances_across_the_defect_angstrom": {"Hf46–Hf44": 3.51, "Si169–Hf44": 3.57, "Si169–Hf46": 4.15}, "new_bonds_angstrom": {"Hf44–H262": 2.0, "Hf46–H262": 2.01, "Hf49–O250": 2.52, "O135–Si169": 1.6, "O135–H263": 0.98, "Si159–O205": 1.63}, "broken_bonds_angstrom": {"Hf34–O115": 2.96, "Hf43–O205": 3.02, "Hf49–O205": 3.47, "Hf50–O135": 3.18, "O135–Si159": 3.01}, "largest_move_of_a_host_atom_angstrom": {"within 5 Å": 1.29, "beyond": 0.56}, "localised_orbitals": [{"eV": -0.29, "spin": "both", "filling": 1.0, "share_on_the_near_atoms": 0.52, "largest_shares": {"H262": 0.28, "O243": 0.18, "O225": 0.07, "O103": 0.05}}, {"eV": 5.67, "spin": "both", "filling": 0.0, "share_on_the_near_atoms": 0.38, "largest_shares": {"Hf44": 0.21, "Hf50": 0.1, "H262": 0.04, "O97": 0.03}}], "included_correction_for_periodic_images_eV": 0.21, "near_atoms_angstrom": {"O254": [0.05, 0.06, 1.27], "H262": [0.7, -0.86, -0.78], "Si169": [0.7, 1.34, 0.61], "O214": [0.02, 1.82, -0.77], "O242": [2.27, 1.11, 0.0], "Hf46": [-0.89, -1.82, -1.56], "O121": [-1.77, -0.1, -2.19], "Si162": [0.02, -0.62, 2.75], "Hf44": [2.43, -0.68, -1.77], "O135": [0.92, 2.67, 1.46], "O225": [-0.06, -3.25, -0.29], "O103": [0.87, -1.01, -3.13], "O119": [1.94, 1.28, -2.71], "O241": [-3.32, 1.31, -0.1], "O210": [-1.53, -0.7, 3.16], "O243": [-2.54, -2.47, -0.78], "H263": [0.75, 2.77, 2.42], "O213": [-1.95, 2.44, 2.18], "O250": [3.69, -1.49, -0.36], "Si165": [-2.92, 2.57, 0.9], "O190": [-2.15, 3.4, -0.28], "O126": [2.38, -2.7, -2.2], "O117": [-0.4, -3.22, -2.92], "O194": [-0.09, 2.78, 3.89], "O196": [3.19, 3.7, -0.43], "O97": [3.78, -0.36, -3.32], "Si181": [-1.55, 3.39, 3.47], "O98": [-2.92, -2.44, -3.41], "Hf49": [3.46, -3.92, -0.99], "O105": [3.07, 3.53, -3.08], "O128": [4.93, 1.93, -2.28], "O100": [1.47, -4.83, -3.61], "O147": [-4.73, 3.94, -0.89], "O84": [0.99, 3.9, -4.97], "Hf43": [4.82, 3.99, -1.92], "O115": [4.33, -5.38, -2.29], "Hf34": [2.63, 5.07, -4.52], "O70": [3.38, 3.31, -5.65], "O94": [-5.25, 4.26, -3.52], "Hf38": [-5.36, -4.92, -3.92], "O55": [2.1, -5.13, -6.18], "O73": [4.4, -5.61, -5.22]}}, {"charge": "+1", "net_spin_moment_mu_B": 1, "atoms": [{"atom": "H262", "bonds_angstrom": {"Si169": 1.566, "Hf46": 2.012}, "bond_angles_degrees": [129.1], "iao_charge": -0.21}, {"atom": "H263", "bonds_angstrom": {"O135": 0.962}, "iao_charge": 0.43}, {"atom": "Si169", "bonds_angstrom": {"H262": 1.566, "O254": 1.586, "O214": 1.638, "O242": 1.821}, "bond_angles_degrees": [92.3, 92.3, 97.6, 99.3, 115.8, 159.6], "iao_charge": 1.26, "iao_charge_in_the_clean_stack": 1.78}, {"atom": "Hf46", "bonds_angstrom": {"O243": 1.908, "H262": 2.012, "O121": 2.028, "O117": 2.035, "O225": 2.126, "O98": 2.325, "O103": 2.588}, "iao_charge": 1.46, "iao_charge_in_the_clean_stack": 1.56}, {"atom": "Hf44", "bonds_angstrom": {"O250": 2.008, "O97": 2.021, "O126": 2.071, "O103": 2.107, "O119": 2.263, "O242": 2.368}, "iao_charge": 1.46, "iao_charge_in_the_clean_stack": 1.58}], "distances_across_the_defect_angstrom": {"Si169–Hf44": 2.89, "Si169–Hf46": 3.24, "Hf46–Hf44": 3.91}, "new_bonds_angstrom": {"Hf46–H262": 2.01, "O135–H263": 0.96, "Si169–H262": 1.57}, "largest_move_of_a_host_atom_angstrom": {"within 5 Å": 0.37, "beyond": 0.21}, "hirshfeld_spins": {"Hf44": 0.22, "O242": 0.09, "H262": 0.09}, "hyperfine_couplings_MHz": [{"atom": "Si169", "isotope": "Si-29", "isotropic": -432.6, "principal_values": [-504.4, -400.1, -393.4]}, {"atom": "H262", "isotope": "H-1", "isotropic": 219.2, "principal_values": [212.8, 218.3, 226.7]}, {"atom": "Hf44", "isotope": "Hf-177", "isotropic": 124.5, "principal_values": [109.1, 111.6, 152.7]}, {"atom": "O242", "isotope": "O-17", "isotropic": -100.4, "principal_values": [-127.7, -87.0, -86.4]}], "localised_orbitals": [{"eV": 1.97, "spin": "up", "filling": 1.0, "share_on_the_near_atoms": 0.9, "largest_shares": {"Si169": 0.32, "H262": 0.17, "Hf44": 0.14, "O242": 0.1}}, {"eV": 4.48, "spin": "down", "filling": 0.0, "share_on_the_near_atoms": 0.88, "largest_shares": {"Si169": 0.29, "Hf44": 0.17, "H262": 0.16, "O242": 0.08}}], "included_correction_for_periodic_images_eV": 0.05}, {"charge": "0", "net_spin_moment_mu_B": 0, "atoms": [{"atom": "H262", "bonds_angstrom": {"Hf46": 1.974, "Hf44": 2.016}, "bond_angles_degrees": [121.1], "iao_charge": -0.31}, {"atom": "H263", "bonds_angstrom": {"Si169": 1.42}, "iao_charge": -0.17}, {"atom": "Si169", "bonds_angstrom": {"H263": 1.42, "O254": 1.607, "O214": 1.636, "O135": 1.662}, "bond_angles_degrees": [96.2, 103.9, 108.6, 111.9, 113.2, 122.6], "iao_charge": 1.52, "iao_charge_in_the_clean_stack": 1.78}, {"atom": "Hf46", "bonds_angstrom": {"O243": 1.957, "H262": 1.974, "O117": 2.012, "O121": 2.061, "O225": 2.088, "O103": 2.39, "O98": 2.828}, "iao_charge": 1.51, "iao_charge_in_the_clean_stack": 1.56}, {"atom": "Hf44", "bonds_angstrom": {"H262": 2.016, "O250": 2.058, "O97": 2.124, "O126": 2.128, "O242": 2.147, "O103": 2.151, "O119": 2.281}, "iao_charge": 1.55, "iao_charge_in_the_clean_stack": 1.58}, {"atom": "O242", "bonds_angstrom": {"Si154": 1.648, "Hf44": 2.147, "Hf50": 2.326}, "bond_angles_degrees": [104.3, 123.4, 127.5], "iao_charge": -0.87, "iao_charge_in_the_clean_stack": -0.87}], "distances_across_the_defect_angstrom": {"Hf46–Hf44": 3.47, "Si169–Hf44": 4.18, "Si169–Hf46": 4.37}, "new_bonds_angstrom": {"Hf44–H262": 2.02, "Hf46–H262": 1.97, "O135–Si169": 1.66, "Si169–H263": 1.42}, "broken_bonds_angstrom": {"Si169–O242": 2.77}, "largest_move_of_a_host_atom_angstrom": {"within 5 Å": 1.44, "beyond": 0.38}, "localised_orbitals": [{"eV": 0.37, "spin": "both", "filling": 1.0, "share_on_the_near_atoms": 0.68, "largest_shares": {"H262": 0.37, "O243": 0.12, "O225": 0.1, "O103": 0.06}}], "included_correction_for_periodic_images_eV": 0.0}], "hydrogen's_vibrations_in_r²SCAN": {"charge": "+2", "stretches_with_only_that_bond's_atoms_moving_per_cm": [{"bond": "O135–H263", "length_angstrom": 0.98, "with_H": {"harmonic": 3384, "anharmonic_fundamental": 3083}, "with_D": {"harmonic": 2463, "anharmonic_fundamental": 2305}}], "harmonic_modes_of_its_H_with_all_other_atoms_held_per_cm": [706, 726, 931, 1282, 1463, 3287], "their_zero_point_energy_eV": {"H": 0.52, "D": 0.368}}, "higher_forms_with_the_passivant": {"charge +4": {"r²SCAN": [{"eV_higher": 0.31, "net_spin_moment_mu_B": 0, "new_bonds_angstrom": {"O135–Si169": 1.59, "Si159–O205": 1.64, "O225–H262": 0.98, "O243–H263": 0.97}, "broken_bonds_angstrom": {"Hf34–O115": 3.01, "Hf43–O205": 3.2, "Hf45–O225": 3.31, "Hf49–O205": 3.65, "O135–Si159": 2.86}}, {"eV_higher": 0.63, "net_spin_moment_mu_B": 0, "new_bonds_angstrom": {"O135–Si169": 1.64, "O243–H263": 0.97, "O250–H262": 1.02}, "broken_bonds_angstrom": {"Hf45–O225": 3.11}}, {"eV_higher": 0.72, "net_spin_moment_mu_B": 0, "new_bonds_angstrom": {"Hf40–O55": 2.58, "Hf49–O250": 2.44, "O103–H263": 1.02, "O135–Si169": 1.59, "Si159–O205": 1.64, "O243–H262": 0.97}, "broken_bonds_angstrom": {"Hf40–O103": 3.43, "Hf43–O205": 3.18, "Hf49–O205": 3.73, "O135–Si159": 2.82}}, {"eV_higher": 0.84, "net_spin_moment_mu_B": 0, "new_bonds_angstrom": {"O121–H263": 0.97, "O135–Si169": 1.63, "O243–H262": 0.97}, "broken_bonds_angstrom": {"Hf37–O121": 3.06, "Hf45–O225": 3.06, "Hf50–O135": 2.86}}, {"eV_higher": 1.16, "net_spin_moment_mu_B": 0, "new_bonds_angstrom": {"Hf50–O92": 2.43, "O135–Si169": 1.64, "O194–H263": 1.02, "O225–H262": 0.97}, "broken_bonds_angstrom": {"Hf45–O225": 3.18, "Hf50–O135": 3.49, "Hf50–O242": 2.83}}, {"eV_higher": 1.23, "net_spin_moment_mu_B": 0, "new_bonds_angstrom": {"Hf50–O92": 2.67, "O135–Si169": 1.62, "O225–H262": 0.98, "O250–H263": 1.03}, "broken_bonds_angstrom": {"Hf45–O225": 3.27, "Hf50–O135": 3.05}}, {"eV_higher": 1.77, "net_spin_moment_mu_B": 0, "new_bonds_angstrom": {"Hf40–O55": 2.53, "Hf49–O250": 2.52, "Hf50–O92": 2.45, "O103–H262": 0.98, "O121–H263": 0.97, "O135–Si169": 1.61}, "broken_bonds_angstrom": {"Hf35–O103": 3.02, "Hf37–O121": 2.95, "Hf40–O103": 3.66, "Hf50–O135": 3.24, "Hf50–O242": 2.84}}, {"eV_higher": 2.26, "net_spin_moment_mu_B": 0, "new_bonds_angstrom": {"O121–H263": 0.98, "O126–H262": 1.0, "O135–Si169": 1.59, "Si159–O205": 1.64}, "broken_bonds_angstrom": {"Hf34–O115": 3.06, "Hf37–O121": 2.88, "Hf43–O205": 3.28, "Hf49–O205": 3.51, "O135–Si159": 2.82}}, {"eV_higher": 2.3, "net_spin_moment_mu_B": 0, "new_bonds_angstrom": {"Hf45–O126": 2.5, "Hf50–O137": 2.12, "O126–H263": 1.0, "O135–Si169": 1.58, "Si159–O205": 1.63, "O214–H262": 0.97}, "broken_bonds_angstrom": {"Hf34–O115": 3.01, "Hf43–O205": 3.53, "Hf44–O126": 2.87, "Hf45–O225": 2.99, "Hf49–O205": 3.76, "Hf50–O214": 3.46, "Hf50–O242": 2.93, "O135–Si159": 3.23}}]}, "charge +3": {"HSE06": [{"eV_higher": 1.0, "net_spin_moment_mu_B": 1, "new_bonds_angstrom": {"O135–H263": 0.96, "O225–H262": 0.97}, "broken_bonds_angstrom": {"Hf45–O225": 3.24}}], "r²SCAN": [{"eV_higher": 0.3, "net_spin_moment_mu_B": 1, "new_bonds_angstrom": {"Hf50–O92": 2.42, "O135–Si169": 1.66, "O194–H263": 1.03, "O225–H262": 0.97}, "broken_bonds_angstrom": {"Hf45–O225": 3.12, "Hf50–O135": 3.51, "Hf50–O242": 2.91}}, {"eV_higher": 0.55, "net_spin_moment_mu_B": 1, "new_bonds_angstrom": {"O135–Si169": 1.84, "O194–H263": 1.03, "O225–H262": 0.97}, "broken_bonds_angstrom": {"Hf45–O225": 3.18}}]}, "charge +2": {"HSE06": [{"eV_higher": 0.24, "net_spin_moment_mu_B": 0, "new_bonds_angstrom": {"Hf44–H262": 2.03, "Hf46–H262": 2.02, "Hf49–O250": 2.59, "O135–Si169": 1.65, "O135–H263": 0.96, "Si159–O205": 1.63}, "broken_bonds_angstrom": {"Hf34–O115": 2.94, "Hf43–O205": 3.21, "Hf46–O98": 2.87, "Hf49–O205": 3.64, "O135–Si159": 2.88}}], "r²SCAN": [{"eV_higher": 0.2, "net_spin_moment_mu_B": 0, "new_bonds_angstrom": {"Hf44–H262": 2.02, "Hf46–H262": 2.01, "O135–Si169": 1.66, "O135–H263": 0.97, "Si159–O205": 1.63}, "broken_bonds_angstrom": {"Hf34–O115": 2.87, "Hf43–O205": 3.24, "Hf46–O98": 2.92, "Hf49–O205": 3.66, "O135–Si159": 2.89}}, {"eV_higher": 0.41, "net_spin_moment_mu_B": 0, "new_bonds_angstrom": {"Hf44–H262": 2.27, "O135–H263": 0.97, "Si169–H262": 1.5}}, {"eV_higher": 0.56, "net_spin_moment_mu_B": 0, "new_bonds_angstrom": {"Hf44–H262": 2.24, "O135–H263": 0.96, "Si159–O205": 1.9, "Si169–H262": 1.5}, "broken_bonds_angstrom": {"Hf49–O205": 3.14}}, {"eV_higher": 0.93, "net_spin_moment_mu_B": 0, "new_bonds_angstrom": {"Si169–H263": 1.43, "O225–H262": 0.97}, "broken_bonds_angstrom": {"Hf45–O225": 3.12}}, {"eV_higher": 0.97, "net_spin_moment_mu_B": 0, "new_bonds_angstrom": {"Hf46–Si169": 3.1, "O135–H263": 0.96, "O225–H262": 0.97}, "broken_bonds_angstrom": {"Hf45–O225": 3.16}}, {"eV_higher": 1.02, "net_spin_moment_mu_B": 0, "new_bonds_angstrom": {"Hf44–H262": 2.02, "Hf46–H262": 2.0, "Hf50–O92": 2.41, "O135–Si169": 1.66, "O194–H263": 1.04}, "broken_bonds_angstrom": {"Hf46–O98": 2.86, "Hf50–O135": 3.51, "Hf50–O242": 2.97}}, {"eV_higher": 1.15, "net_spin_moment_mu_B": 0, "new_bonds_angstrom": {"Hf46–Si169": 2.95, "O225–H263": 0.98, "O243–H262": 0.97}, "broken_bonds_angstrom": {"Hf45–O225": 3.21}}, {"eV_higher": 1.22, "net_spin_moment_mu_B": 0, "new_bonds_angstrom": {"O135–Si169": 1.82, "Si169–H263": 1.43, "O254–H262": 1.05}, "broken_bonds_angstrom": {"Hf45–O225": 3.32}}, {"eV_higher": 2.01, "net_spin_moment_mu_B": 0, "new_bonds_angstrom": {"Hf35–H263": 2.42, "Hf46–Si169": 2.94, "O121–H263": 0.97, "O135–H262": 0.96}, "broken_bonds_angstrom": {"Hf46–O98": 2.94}}, {"eV_higher": 3.28, "net_spin_moment_mu_B": 0, "new_bonds_angstrom": {"Hf35–H262": 2.44, "Hf46–Si169": 2.99, "O121–H262": 0.97, "O126–H263": 0.99}}]}, "charge +1": {"r²SCAN": [{"eV_higher": 0.25, "net_spin_moment_mu_B": 1, "new_bonds_angstrom": {"Hf44–H262": 2.05, "O135–H263": 0.97, "Si169–H262": 1.56}}, {"eV_higher": 0.52, "net_spin_moment_mu_B": 1, "new_bonds_angstrom": {"Hf46–Si169": 2.72, "O135–H263": 0.96, "O225–H262": 0.97}, "broken_bonds_angstrom": {"Hf45–O225": 3.06, "Si169–O242": 2.54}}, {"eV_higher": 0.85, "net_spin_moment_mu_B": 1, "new_bonds_angstrom": {"Hf46–Si169": 2.67, "O225–H263": 0.97, "O243–H262": 0.97}, "broken_bonds_angstrom": {"Hf45–O225": 3.13, "Si169–O242": 2.43}}, {"eV_higher": 1.06, "net_spin_moment_mu_B": 1, "new_bonds_angstrom": {"Hf44–H262": 2.27, "O135–Si169": 1.67, "Si169–H263": 1.42}, "broken_bonds_angstrom": {"Hf45–O225": 3.3, "Si169–O242": 2.78}}, {"eV_higher": 1.44, "net_spin_moment_mu_B": 1, "new_bonds_angstrom": {"Hf46–Si169": 2.76, "O135–H262": 0.97, "O242–H263": 1.06}, "broken_bonds_angstrom": {"Si169–O242": 2.93}}, {"eV_higher": 1.51, "net_spin_moment_mu_B": 1, "new_bonds_angstrom": {"Hf44–H262": 1.97, "Hf46–H262": 1.96, "O135–Si169": 1.84, "O194–H263": 1.07}, "broken_bonds_angstrom": {"Hf46–O98": 2.87}}, {"eV_higher": 3.0, "net_spin_moment_mu_B": 1, "new_bonds_angstrom": {"Hf46–Si169": 2.75, "O121–H263": 0.98, "O242–H262": 1.02}, "broken_bonds_angstrom": {"Si169–O242": 2.86}}]}, "charge 0": {"HSE06": [{"eV_higher": 0.07, "net_spin_moment_mu_B": 0, "new_bonds_angstrom": {"Hf44–H263": 2.04, "Hf46–H262": 2.08, "Si169–H262": 1.58, "Si169–H263": 1.53}}], "r²SCAN": [{"eV_higher": 0.04, "net_spin_moment_mu_B": 0, "new_bonds_angstrom": {"Hf44–H263": 2.04, "Hf46–H262": 2.08, "Si169–H262": 1.58, "Si169–H263": 1.53}}, {"eV_higher": 0.21, "net_spin_moment_mu_B": 0, "new_bonds_angstrom": {"Hf46–H262": 2.1, "O135–H263": 0.96, "Si169–H262": 1.57}, "broken_bonds_angstrom": {"Si169–O242": 2.47}}, {"eV_higher": 0.26, "net_spin_moment_mu_B": 0, "new_bonds_angstrom": {"Hf46–H262": 2.09, "O135–H263": 0.96, "Si169–H262": 1.58}, "broken_bonds_angstrom": {"Si169–O242": 2.43}}, {"eV_higher": 2.68, "net_spin_moment_mu_B": 0, "new_bonds_angstrom": {"Hf46–Si169": 2.51, "O214–H263": 1.02, "O243–H262": 0.97}, "broken_bonds_angstrom": {"Si169–O242": 2.78}}, {"eV_higher": 3.11, "net_spin_moment_mu_B": 0, "new_bonds_angstrom": {"Hf46–Si169": 2.57, "O214–H262": 1.01, "O225–H263": 0.97}, "broken_bonds_angstrom": {"Hf45–O225": 2.93, "Si169–O242": 2.74}}, {"eV_higher": 3.62, "net_spin_moment_mu_B": 0, "new_bonds_angstrom": {"Hf46–Si169": 2.62, "O225–H262": 0.97, "O242–H263": 1.05}, "broken_bonds_angstrom": {"Hf45–O225": 2.97, "Si169–O242": 2.99}}, {"eV_higher": 4.12, "net_spin_moment_mu_B": 0, "new_bonds_angstrom": {"Hf46–Si169": 2.65, "O126–H263": 0.99, "O242–H262": 1.05}, "broken_bonds_angstrom": {"Si169–O242": 2.99}}]}}, "run_times": ["r²SCAN relaxation in our DFT code (261 atoms): 95 s on 16 vCPUs (AMD EPYC).", "search of the defect's forms with the learned potential PET-MAD, 6 runs (260 to 262 atoms): 335 to 918 s each on 16 vCPUs (AMD EPYC, Intel Xeon).", "r²SCAN single point with a search for lower states in our DFT code (261 atoms): 261 s on 16 vCPUs (AMD EPYC).", "r²SCAN rough single points on the proposed forms in our DFT code, 19 runs (260 to 262 atoms): 63 to 806 s each on 16 vCPUs (AMD EPYC, AMD EPYC 9755, Intel Xeon, Intel Xeon 6975P-C).", "r²SCAN relaxation in our DFT code, 119 runs (260 to 262 atoms): 14 to 48 s each on one H100.", "relaxations with a learned potential, and not DFT, 25 runs (260 to 262 atoms): 4 to 21 s each on one shared H100.", "r²SCAN single point with a search for lower states in our DFT code, 15 runs (260 to 262 atoms): 17 to 33 s each on one H100.", "HSE06 relaxation in our DFT code (261 atoms): 481 s on 32 vCPUs (AMD EPYC).", "HSE06 single point with a search for lower states in our DFT code (261 atoms): 63 s on one H200.", "HSE06 relaxation in our DFT code, 19 runs (260 to 262 atoms): 22 to 79 s each on one H100.", "HSE06 single point with a search for lower states in our DFT code, 14 runs (260 to 262 atoms): 53 to 84 s each on one H100.", "HISS single point with a search for lower states in our DFT code, 10 runs (260 to 262 atoms): 67 to 102 s each on one H100.", "HISS single point with a search for lower states in our DFT code (261 atoms): 75 s on one H200.", "TASK single point with a search for lower states in our DFT code, 10 runs (260 to 262 atoms): 18 to 29 s each on one H100.", "TASK single point with a search for lower states in our DFT code (261 atoms): 414 s on 16 vCPUs (AMD EPYC).", "r²SCAN displacements of hydrogen in our DFT code (262 atoms): 1,547 s on 16 vCPUs (Intel Xeon 6975P-C)."]}